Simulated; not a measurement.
{"formula": "In3ThCl7", "space_group": "Cm", "property": "relaxed structure and formation energy", "method": {"name": "r²SCAN+rVV10", "program": "our DFT code"}, "notes": ["The values with spin–orbit coupling rest on a further run, with no atom moved. All the others leave it out. In our tests on ThN and ThTe, the coupling raised the formation energy by 0.01 eV per atom in our DFT code, but by 0.06 and 0.03 in VASP.", "The hull is built from a list of measured and predicted phases of these elements, in the same method. Most of those were relaxed by a learned potential and then loosely by DFT, which in a few left the potential's cell as it was.", "In our tests the cohesive energies of Th to Cm missed by up to 1 eV per atom.", "A label such as In1 counts that element's sites, in the structure's order.", "The formation energy is relative to fcc In, fcc Th and Cl₂ molecules.", "Our list of phases has no other structure of this formula, so none was compared.", "Thorium has no stable isotope, so this crystal is radioactive.", "The gap of a halide in r²SCAN+rVV10 is typically 25 to 35% too narrow, by our tests."], "caution": "Some of these results are doubtful; see the notes after them.", "values": {"formation_energy_eV_per_atom": -1.69, "energy_above_hull_meV_per_atom": 50, "cohesive_energy_eV_per_atom": 3.82, "band_gap_eV": 2.88, "gap_is_direct": false, "least_direct_gap_eV": 3.06, "density_g_per_cm3": 4.0, "volume_Å3_per_atom": 31.13, "magnetic_order": "none", "formation_energy_with_spin_orbit_eV_per_atom": -1.685, "band_gap_with_spin_orbit_eV": 2.86, "least_direct_gap_with_spin_orbit_eV": 3.04, "dimensions_of_bonding": 3, "is_polar": true, "nearest_neighbours_Å": {"Th–Cl": 2.68, "In–Cl": 2.9}, "neighbours": {"In1": "6 Cl at 2.97 to 3.14 Å [1 more Cl at 3.61 Å]", "In2": "6 Cl at 2.90 to 3.48 Å and 1 In at 3.62 Å [1 more Cl at 3.74 Å]", "Th": "7 Cl at 2.68 to 2.87 Å", "Cl1 and Cl5": "1 Th at 2.79 to 2.87 Å and 2 In at 2.90 to 3.10 Å", "Cl2": "1 Th at 2.68 Å and 1 In at 2.97 Å", "Cl3 and Cl4": "1 Th at 2.69 to 2.76 Å and 3 In at 3.06 to 3.47 Å"}, "lowest_mixture_of_other_formulas": [{"formula": "In2ThCl6", "space_group": "C2/c", "share_of_atoms": 0.818, "formation_energy_eV_per_atom": -1.902, "structure_is_by_analogy": true}, {"formula": "In7Cl9", "space_group": "Pa-3", "share_of_atoms": 0.162, "formation_energy_eV_per_atom": -1.137, "structure_is_from": "the Materials Project"}, {"formula": "In", "share_of_atoms": 0.02}], "energy_above_that_mixture_meV_per_atom": 50}, "structure": {"cell": {"a": 10.801, "b": 9.206, "c": 8.877, "beta": 129.11}, "sites": [["In", "2a", 0, 0, 0], ["In", "4b", 0.0067, 0.3031, 0.3899], ["Th", "2a", 0.4217, 0, 0.8337], ["Cl", "2a", 0.1017, 0, 0.4734], ["Cl", "2a", 0.2532, 0, -0.0395], ["Cl", "2a", 0.64, 0, 0.7791], ["Cl", "4b", 0.1196, 0.3185, 0.1489], ["Cl", "4b", 0.3626, 0.2751, 0.67]], "relaxed_in": "r²SCAN+rVV10", "before_relaxation": {"source": "a calculated one from the Alexandria database", "space_group": "Cm", "cell": {"a": 11.054, "b": 9.672, "c": 8.752, "beta": 125.88}, "sites": [["In", "2a", 0, 0, 0], ["In", "4b", 0.0304, 0.2871, 0.4513], ["Th", "2a", 0.4388, 0, 0.8878], ["Cl", "2a", 0.1288, 0, 0.5741], ["Cl", "2a", 0.3013, 0, 0.0623], ["Cl", "2a", 0.6393, 0, 0.801], ["Cl", "4b", 0.1233, 0.3181, 0.1747], ["Cl", "4b", 0.3744, 0.2563, 0.7045]]}}, "notes_on_the_results": {"notes": ["DFT reaches this structure both by itself and after a learned potential has taken the relaxation's first steps. No distortion of lower symmetry was looked for, except any that an order of spins or orbitals brings, so the crystal may be unstable against one.", "The crystal's relaxation moved far from the starting structure.", "Through its 6 Cl, In1 shares edges with 4 In and 2 Th, and corners with 2 In (In–Cl–In 91°) and 2 Th. Through its 6 Cl, In2 shares edges with 3 In and 2 Th, and corners with 4 In (In–Cl–In 91 to 148°) and 2 Th. Through its 7 Cl, Th shares edges with 6 In, and corners with 6 In.", "No moments survive from a start with parallel spins.", "The band gap is indirect, from Γ to a point near k = (0.33, 0, −0.67). The least direct gap lies at Γ. Here k is in the reciprocal axes of the conventional cell."], "on_the_method": {"known_error": "On compounds with a large volume per atom in our tests, it missed measured formation enthalpies by 0.06 eV per atom and volumes by 1.7% on average. Its competing phases and elements may have used any of our builds. Put on one zero, their energies agreed within 0.13 meV per atom in nine of ten, but about one magnetic run in fifty ended in another state."}}, "run_times": {"relaxation_and_ground_state": ["The learned potential PET-MAD, first guess at the structure, which DFT may not use (11 atoms): 19 s on 4 vCPUs (AMD EPYC).", "Our DFT code, r²SCAN+rVV10 single point, 3 runs (11 atoms): from 15 s (24 k-points) to 37 s (32 k-points, spin-polarised) on 4 vCPUs (Intel Xeon), summing to 83 s.", "Our DFT code, r²SCAN+rVV10 relaxation, 4 runs (11 atoms): from 9 s (24 k-points, 2 steps) to 18 s (32 k-points, 9 steps) on 16 vCPUs (Intel Xeon), summing to 58 s.", "Our DFT code, r²SCAN+rVV10 relaxation (11 atoms, 16 k-points, 7 steps): 43 s on 4 vCPUs (Intel Xeon).", "Our DFT code, r²SCAN+rVV10 single point with band energies (11 atoms, 32 k-points, bands at 77 k-points): 9 s on 16 vCPUs (AMD EPYC).", "Our DFT code, r²SCAN+rVV10 single point with band energies (11 atoms, 32 k-points, bands at 26 k-points): 31 s on 4 vCPUs (Intel Xeon).", "Our DFT code, r²SCAN+rVV10+SOC single point with band energies (11 atoms, 24 k-points, bands at 12 k-points): 24 s on 16 vCPUs (Intel Xeon).", "Together these used 36 vCPU-minutes."]}}